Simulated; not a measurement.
{"formula": "Sr3Sn2N2", "space_group": "I4/mmm", "property": "Bader charges", "method": {"name": "r²SCAN, with Bader's analysis of the density", "program": "our DFT code", "known_error": "In our tests on over 100 crystals, our DFT code's and VASP's mean charges of an element differed by 0.01 e in the median, and by about 0.3 e at most, in perchlorates, where our DFT code's match a calculation with all the electrons."}, "notes": ["Sites are numbered by element in the order of the structure's list, and are given only where an element's atoms differ by 0.05 e or more.", "A Bader charge is not an oxidation state: in a salt it's usually smaller, and in an alloy it also counts how the atoms share the space.", "Our own script averages the atoms' charges, and gives any maximum of the density on a bond between two like atoms of a non-metal or metalloid to those atoms.", "Electrons between the atoms, as in an electride, count as an atom's unless the density has a maximum there.", "The values leave out spin–orbit coupling."], "structure": {"cell": {"a": 3.867, "c": 22.239}, "sites": [["Sr", "2a", 0, 0, 0], ["Sr", "4e", 0, 0, 0.1953], ["Sn", "4e", 0, 0, 0.4017], ["N", "4e", 0, 0, 0.3095]], "relaxed_in": "r²SCAN", "starting_structure": "a calculated one, made by putting other elements into a structure from the Materials Project or the Crystallography Open Database and relaxing it with the learned potential PET-OMat"}, "values": {"mean_charges_e": {"Sr": 1.4, "Sn": -0.41, "N": -1.7}, "charges_of_unlike_sites_e": {"Sr1": 1.31, "Sr2": 1.45}, "mean_basin_volumes_Å3": {"Sr": 19.0, "Sn": 36.2, "N": 18.5}}, "ground_state": {"method": "r²SCAN", "program": "our DFT code", "energy_above_hull_meV_per_atom": 28, "magnetic_order": "none"}, "run_times": {"this_property": ["Our DFT code, r²SCAN single point with Bader charges (7 atoms, 675 k-points): 15 s on 4 vCPUs (AMD EPYC)."]}}